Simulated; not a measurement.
{"formula": "KH4F5", "space_group": "I4_1/a", "property": "band gap under pressure", "method": {"name": "r²SCAN, from cells of slightly less and more volume with the shape and atoms relaxed, at 0 K", "program": "dft", "known_error": "In our tests of r²SCAN on nine mostly stiff crystals without moments, the gap's dE/d ln V was on average 1.0 eV from the measured one and its dE/dP 7 meV per GPa, though a soft crystal's error per GPa can be many times that."}, "notes": ["The remaining notes are on the crystal's structure and ground state.", "The gap of a halide in r²SCAN is typically 25 to 35% too narrow, by our tests."], "caution": "The crystal's structure or ground state is in some doubt; see the notes after the results.", "values": {"gap_slope_with_pressure_meV_per_GPa": 110, "gap_slope_with_log_volume_eV": -1.53, "least_direct_gap_slope_with_log_volume_eV": -1.54, "hydrostatic_bulk_modulus_GPa": 14.0}, "structure": {"origin_choice": 2, "cell": {"a": 6.216, "c": 12.79}, "sites": [["K", "4a", 0, 0.25, 0.125], ["H", "16f", 0.1218, 0.096, 0.6885], ["F", "4b", 0, 0.25, 0.625], ["F", "16f", 0.2045, 0.4927, 0.2714]], "relaxed_in": "r²SCAN", "starting_structure": "a calculated one from the Materials Project"}, "ground_state": {"method": "r²SCAN", "program": "dft", "energy_above_hull_meV_per_atom": 0, "band_gap_eV": 8.49, "magnetic_order": "none"}, "notes_on_the_results": {"notes": ["With 2% less and more volume (steps of 0.02 in ln V), and the shape and atoms relaxed, the pressure changes by +0.29 and −0.27 GPa, which is a bulk modulus of 14.0 GPa. Each 1% of volume changes a by 0.31% and c by 0.37%.", "The r²SCAN gap changes by +30 meV when squeezed and by −31 meV when stretched, so dE/d ln V is −1.53 eV and dE/dP is 109.6 meV per GPa.", "The least direct gap changes by +30 meV when squeezed and by −31 meV when stretched, so its dE/d ln V is −1.54 eV and its dE/dP is 109.7 meV per GPa.", "The remaining notes are on the crystal's structure and ground state.", "The crystal's relaxation moved far from the starting structure."]}, "run_times": {"this_property": ["r²SCAN relaxation in a fixed cell, 5 runs (20 atoms, 144 k-points): from 6 s (2 steps) to 10 s (5 steps) on 16 vCPUs (AMD EPYC), summing to 39 s.", "r²SCAN single point with band energies, 3 runs (20 atoms, 36 k-points, bands at 37 k-points): 9 to 13 s each on 4 vCPUs (AMD EPYC), summing to 31 s.", "Together these used 12 vCPU-minutes."]}}